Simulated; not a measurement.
{"series": "The I2 stacking fault on (0 0 0 1) in hcp Ti with a guest on a twelfth of the sites of Ti", "what_changes": "the guest", "about": "These values are gathered from the members' own records, and the series may have further members that aren't given here. A pair of members is compared in the methods that have both. The methods disagree on it if two put it in opposite orders, each by more than any stated margin, and it's otherwise too close to tell if one is within that margin. Signs are counted likewise. A percentage is null where the mean size is within the margin. Agreement between methods doesn't show that they're right.", "quantities": [{"quantity": "the fault's energy, in mJ/m²", "methods_and_checks": ["r²SCAN relaxed a member in the DFT code, with plane waves and PAW, and any other functional is a single point on that structure, scaled to its own volume but for HSE06 and TASK. The changes from the pure host missed their check against six measured alloys, of Cu, Ag, Ni and Ge. All fell, as measured, but five fell too far, and the median error was 91% (19 mJ/m²). In Cu that can take the energy below zero, where the measured ones stay positive. The one semiconductor was GeSi, whose measured change is within its own error. Real alloys needn't be random."], "members": [{"member": "none", "r2SCAN": 345.0, "PBEsol": 326.0, "RPBE": 297.0}, {"member": "Al", "note": "Its 3 quasirandom cells span 6.5 mJ/m². For 14 of the structures r²SCAN's search found a state with moments on most atoms of an element, of up to 0.7 μB, and up to 0.4 meV an atom lower. The host isn't a magnet, so that was taken as the functional's error, and the state without spin is given. Other structures kept more local moments, so their energies may be too low against these. r²SCAN gave atoms moments of up to 0.48 μB, though the host isn't a magnet. It tends to overstate metals' magnetism.", "r2SCAN": 215.0, "PBEsol": 195.0, "RPBE": 183.0}], "agreement": {"margin": 3.0, "all methods": {"on_each_member's_sign": {"agree": 2, "disagree": 0}, "on_each_pair's_order": {"agree": 1, "disagree": 0}}, "PBEsol against r2SCAN": {"on_each_member's_sign": {"agree": 2, "disagree": 0}, "on_each_pair's_order": {"agree": 1, "disagree": 0}, "mean_difference": -19.5, "mean_absolute_difference_as_percent_of_the_mean_size": 7.0, "mean_absolute_difference_in_changes_between_members_as_percent_of_their_mean_size": 0.8}, "RPBE against r2SCAN": {"on_each_member's_sign": {"agree": 2, "disagree": 0}, "on_each_pair's_order": {"agree": 1, "disagree": 0}, "mean_difference": -40.0, "mean_absolute_difference_as_percent_of_the_mean_size": 14.3, "mean_absolute_difference_in_changes_between_members_as_percent_of_their_mean_size": 12.3}}}]}